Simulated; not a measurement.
{"formula": "AgCuF3", "space_group": "P-1", "property": "infrared spectrum", "method": {"name": "r²SCAN, from the harmonic vibrations at Γ and the Born charges, with those charges from Berry phases, and with the electronic permittivity in HSE06", "program": "dft", "known_error": "In our tests of r²SCAN on 200 measured infrared and Raman lines of 41 crystals, half of the frequencies were within 1.6% and nine in ten within 7%, soft ones worst, but no intensity was compared with a measurement; none of those tests was on a magnet."}, "notes": ["In our tests HSE06's electronic permittivity was 5% below the measured one in MnO, and 7 to 25% below PBEsol+U's in four oxides.", "By symmetry, the optical modes are 24Ag, seen in Raman spectra alone; and 33Au, seen in infrared spectra alone.", "Only a few kinds of bond are examined in naming a mode's motion, so it may also stretch others.", "The lines are at their harmonic, transverse frequencies. Stability away from Γ wasn't calculated. Intensities are areas, averaged over directions and for a mole of the formula as it's written. A relative one has the largest as 100, and is null where symmetry forbids the line. Only the main shares of the kinetic energy are given.", "The remaining notes are on the crystal's structure and ground state.", "r²SCAN can choose the wrong magnetic order, or give one to a crystal that really has none."], "caution": "The crystal's structure or ground state is in some doubt; see the notes after the results.", "structure": {"cell": {"a": 5.555, "b": 5.553, "c": 8.08, "alpha": 89.14, "beta": 89.39, "gamma": 85.64}, "sites": [["Ag", "2i", 0.0338, 0.503, 0.2502], ["Ag", "2i", 0.4649, 0.0121, 0.7503], ["Cu", "1a", 0, 0, 0], ["Cu", "1b", 0, 0, 0.5], ["Cu", "1e", 0.5, 0.5, 0], ["Cu", "1h", 0.5, 0.5, 0.5], ["F", "2i", 0.0268, 0.9228, 0.7276], ["F", "2i", 0.1866, 0.2673, 0.9648], ["F", "2i", 0.2336, 0.3127, 0.5354], ["F", "2i", 0.2858, 0.7868, 0.4514], ["F", "2i", 0.2922, 0.7917, 0.0443], ["F", "2i", 0.4946, 0.4202, 0.2278]], "relaxed_in": "r²SCAN", "starting_structure": "a calculated one from the Materials Project"}, "values": {"infrared_active_lines": 33, "strongest_line_cm-1": 480, "its_intensity_km_per_mol": 147, "total_intensity_km_per_mol": 972, "highest_polar_longitudinal_frequency_cm-1": 551, "lines": [{"frequency_cm-1": 45, "symmetry": "Ag", "relative_intensity": null, "raman_active": true, "kinetic_energy": "F 58%, Ag 42%"}, {"frequency_cm-1": 54, "symmetry": "Au", "relative_intensity": 0, "raman_active": false, "kinetic_energy": "Ag 76%"}, {"frequency_cm-1": 58, "symmetry": "Ag", "relative_intensity": null, "raman_active": true, "kinetic_energy": "Ag 53%, F 47%"}, {"frequency_cm-1": 59, "symmetry": "Au", "relative_intensity": 0, "raman_active": false, "kinetic_energy": "Ag 82%"}, {"frequency_cm-1": 64, "symmetry": "Ag", "relative_intensity": null, "raman_active": true, "kinetic_energy": "Ag 79%, F 21%"}, {"frequency_cm-1": 70, "symmetry": "Au", "relative_intensity": 3, "raman_active": false, "kinetic_energy": "Ag 84%"}, {"frequency_cm-1": 71, "symmetry": "Ag", "relative_intensity": null, "raman_active": true, "kinetic_energy": "F 56%, Ag 44%"}, {"frequency_cm-1": 75, "symmetry": "Ag", "relative_intensity": null, "raman_active": true, "kinetic_energy": "Ag 74%, F 26%"}, {"frequency_cm-1": 76, "symmetry": "Ag", "relative_intensity": null, "raman_active": true, "kinetic_energy": "F 57%, Ag 43%"}, {"frequency_cm-1": 77, "symmetry": "Au", "relative_intensity": 4, "raman_active": false, "kinetic_energy": "Cu 50%, F 43%"}, {"frequency_cm-1": 81, "symmetry": "Ag", "relative_intensity": null, "raman_active": true, "kinetic_energy": "Ag 85%, F 15%"}, {"frequency_cm-1": 89, "symmetry": "Au", "relative_intensity": 5, "raman_active": false, "kinetic_energy": "Cu 37%, Ag 33%, F 29%"}, {"frequency_cm-1": 89, "symmetry": "Ag", "relative_intensity": null, "raman_active": true, "kinetic_energy": "Ag 54%, F 46%"}, {"frequency_cm-1": 95, "symmetry": "Au", "relative_intensity": 8, "raman_active": false, "kinetic_energy": "Cu 44%, Ag 29%, F 27%"}, {"frequency_cm-1": 98, "symmetry": "Ag", "relative_intensity": null, "raman_active": true, "kinetic_energy": "Ag 84%, F 16%"}, {"frequency_cm-1": 100, "symmetry": "Au", "relative_intensity": 12, "raman_active": false, "kinetic_energy": "Ag 52%, Cu 30%, F 17%"}, {"frequency_cm-1": 112, "symmetry": "Au", "relative_intensity": 9, "raman_active": false, "kinetic_energy": "Cu 44%, Ag 32%, F 24%"}, {"frequency_cm-1": 120, "symmetry": "Au", "relative_intensity": 2, "raman_active": false, "kinetic_energy": "Cu 64%, Ag 18%, F 17%"}, {"frequency_cm-1": 126, "symmetry": "Ag", "relative_intensity": null, "raman_active": true, "kinetic_energy": "F 97%"}, {"frequency_cm-1": 138, "symmetry": "Au", "relative_intensity": 0, "raman_active": false, "kinetic_energy": "F 74%, Cu 24%"}, {"frequency_cm-1": 146, "symmetry": "Ag", "relative_intensity": null, "raman_active": true, "kinetic_energy": "F 87%"}, {"frequency_cm-1": 150, "symmetry": "Au", "relative_intensity": 3, "raman_active": false, "kinetic_energy": "Cu 50%, F 44%"}, {"frequency_cm-1": 157, "symmetry": "Au", "relative_intensity": 0, "raman_active": false, "kinetic_energy": "Cu 48%, F 46%"}, {"frequency_cm-1": 166, "symmetry": "Au", "relative_intensity": 11, "raman_active": false, "kinetic_energy": "Cu 68%, F 29%"}, {"frequency_cm-1": 174, "symmetry": "Au", "relative_intensity": 6, "raman_active": false, "kinetic_energy": "F 83%, Cu 16%"}, {"frequency_cm-1": 178, "symmetry": "Ag", "relative_intensity": null, "raman_active": true, "kinetic_energy": "F 92%"}, {"frequency_cm-1": 181, "symmetry": "Au", "relative_intensity": 26, "raman_active": false, "kinetic_energy": "Cu 65%, F 32%"}, {"frequency_cm-1": 184, "symmetry": "Ag", "relative_intensity": null, "raman_active": true, "kinetic_energy": "F 93%"}, {"frequency_cm-1": 184, "symmetry": "Au", "relative_intensity": 21, "raman_active": false, "kinetic_energy": "F 64%, Cu 34%"}, {"frequency_cm-1": 201, "symmetry": "Au", "relative_intensity": 13, "raman_active": false, "kinetic_energy": "F 63%, Cu 35%"}, {"frequency_cm-1": 204, "symmetry": "Au", "relative_intensity": 0, "raman_active": false, "kinetic_energy": "F 71%, Cu 26%"}, {"frequency_cm-1": 211, "symmetry": "Ag", "relative_intensity": null, "raman_active": true, "kinetic_energy": "F 98%"}, {"frequency_cm-1": 214, "symmetry": "Au", "relative_intensity": 34, "raman_active": false, "kinetic_energy": "F 66%, Cu 32%"}, {"frequency_cm-1": 224, "symmetry": "Ag", "relative_intensity": null, "raman_active": true, "kinetic_energy": "F 95%"}, {"frequency_cm-1": 224, "symmetry": "Au", "relative_intensity": 51, "raman_active": false, "kinetic_energy": "F 75%, Cu 24%"}, {"frequency_cm-1": 231, "symmetry": "Au", "relative_intensity": 11, "raman_active": false, "kinetic_energy": "F 71%, Cu 27%"}, {"frequency_cm-1": 237, "symmetry": "Au", "relative_intensity": 10, "raman_active": false, "kinetic_energy": "F 71%, Cu 27%"}, {"frequency_cm-1": 256, "symmetry": "Ag", "relative_intensity": null, "raman_active": true, "kinetic_energy": "F 99%"}, {"frequency_cm-1": 258, "symmetry": "Au", "relative_intensity": 63, "raman_active": false, "kinetic_energy": "F 77%, Cu 20%"}, {"frequency_cm-1": 261, "symmetry": "Au", "relative_intensity": 4, "raman_active": false, "kinetic_energy": "F 94%"}, {"frequency_cm-1": 270, "symmetry": "Ag", "relative_intensity": null, "raman_active": true, "kinetic_energy": "F 99%"}, {"frequency_cm-1": 271, "symmetry": "Au", "relative_intensity": 8, "raman_active": false, "kinetic_energy": "F 67%, Cu 32%"}, {"frequency_cm-1": 278, "symmetry": "Ag", "relative_intensity": null, "raman_active": true, "kinetic_energy": "F 100%", "motion": "stretches Cu–F"}, {"frequency_cm-1": 288, "symmetry": "Ag", "relative_intensity": null, "raman_active": true, "kinetic_energy": "F 100%"}, {"frequency_cm-1": 302, "symmetry": "Au", "relative_intensity": 15, "raman_active": false, "kinetic_energy": "Cu 70%, F 29%", "motion": "stretches Cu–F"}, {"frequency_cm-1": 304, "symmetry": "Ag", "relative_intensity": null, "raman_active": true, "kinetic_energy": "F 100%", "motion": "stretches Cu–F"}, {"frequency_cm-1": 328, "symmetry": "Au", "relative_intensity": 9, "raman_active": false, "kinetic_energy": "Cu 50%, F 49%"}, {"frequency_cm-1": 363, "symmetry": "Ag", "relative_intensity": null, "raman_active": true, "kinetic_energy": "F 100%", "motion": "stretches Cu–F"}, {"frequency_cm-1": 407, "symmetry": "Ag", "relative_intensity": null, "raman_active": true, "kinetic_energy": "F 100%", "motion": "stretches Cu–F"}, {"frequency_cm-1": 461, "symmetry": "Ag", "relative_intensity": null, "raman_active": true, "kinetic_energy": "F 100%", "motion": "stretches Cu–F"}, {"frequency_cm-1": 470, "symmetry": "Au", "relative_intensity": 45, "raman_active": false, "kinetic_energy": "F 74%, Cu 26%", "motion": "stretches Cu–F"}, {"frequency_cm-1": 474, "symmetry": "Au", "relative_intensity": 76, "raman_active": false, "kinetic_energy": "F 71%, Cu 29%", "motion": "stretches Cu–F"}, {"frequency_cm-1": 478, "symmetry": "Au", "relative_intensity": 42, "raman_active": false, "kinetic_energy": "F 75%, Cu 25%", "motion": "stretches Cu–F"}, {"frequency_cm-1": 480, "symmetry": "Au", "relative_intensity": 100, "raman_active": false, "kinetic_energy": "F 69%, Cu 31%", "motion": "stretches Cu–F"}, {"frequency_cm-1": 481, "symmetry": "Ag", "relative_intensity": null, "raman_active": true, "kinetic_energy": "F 100%", "motion": "stretches Cu–F"}, {"frequency_cm-1": 482, "symmetry": "Au", "relative_intensity": 67, "raman_active": false, "kinetic_energy": "F 80%, Cu 20%", "motion": "stretches Cu–F"}, {"frequency_cm-1": 489, "symmetry": "Au", "relative_intensity": 1, "raman_active": false, "kinetic_energy": "F 67%, Cu 33%", "motion": "stretches Cu–F"}]}, "ground_state": {"method": "r²SCAN", "program": "dft", "energy_above_hull_meV_per_atom": 0, "magnetic_order": "antiferromagnetic"}, "notes_on_the_results": {"notes": ["The Born charges, as means over directions and each element's atoms, are 1.41 for Ag, 2.13 for Cu and −1.18 for F. A line's dipole needn't follow from the mean Born charges, since their principal values run from 1.59 to 2.56 for Cu and from −1.69 to −0.85 for F.", "The remaining notes are on the crystal's structure and ground state.", "Without a U, the gap in r²SCAN of a compound with moments on an open d shell can be several times too narrow."]}, "run_times": {"this_property": ["r²SCAN finite-difference Γ-point phonons with their ground state (40 atoms, 48 k-points, spin-polarised): 5.2 h on 16 vCPUs (AMD EPYC).", "r²SCAN single point with Berry-phase polarisation, 61 runs (40 atoms, 5×5×5 k-mesh, spin-polarised): 14 to 30 min each on 16 vCPUs (AMD EPYC), summing to 20 h.", "HSE06 single point (40 atoms, 16 k-points, spin-polarised): 2.5 min on 16 vCPUs (AMD EPYC).", "HSE06 DFPT permittivity and Born charges with their ground state (40 atoms, 16 k-points, spin-polarised): 61 min on 32 vCPUs (AMD EPYC).", "Together these used 431 vCPU-hours."]}}